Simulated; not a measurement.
{"material": "amorphous SiO₂/largely crystalline HfO₂ with an oxide layer of 75% Ti and 25% Pm", "family": "dipole layers between amorphous silica and largely crystalline hafnia", "design": {"dopant": "Ti", "codopant": "Pm", "share": 25}, "added_cations_1e14_per_cm2": {"Pm": 1.81, "Ti": 5.44}, "method": "Learned potentials made this structure. NEP89 quenched the two films, and PET-MAD relaxed them, and then, with every mass set to 25 u, melted the middle of the stack at 5000 K, held it at 3200 K for 4.5 ps, cooled it to 1400 K in 9 ps and then to 100 K, and relaxed it. r²SCAN in our DFT code at 500 eV (PAW, Γ point, dipole correction) then relaxed it for up to 12 steps, towards 0.12 eV/Å. Atoms tagged 0 stayed where the potentials put them, and those tagged 2 moved as one body. The undoped stacks' and crystalline oxides' values were calculated beforehand in our DFT code, with the same PAW files. A threshold shift is the vacuum step of a blank, which is the same stack with a layer of HfO₂, less this stack's. The learned potential is poor for open 4f shells, so it melted La in place of Pm, and only the DFT relaxation tells the two apart. There Pm is trivalent, with its 4f electrons held in the core, so their levels are left out of the gap.", "check_against_measurements": "This method missed its check: for six elements, differences between mean shifts were 0.32 V off, where 0.25 was allowed and predicting no change gives 0.44. That supports a large change's direction, and not its size. The other quantities are unchecked. No measured shift was compared for Pm. Measured with Ti alone, in other stacks: about +0.25 V for 1 nm of its oxide (Maeng et al., Applied Physics Letters 96, 082905, 2010).", "limits": "There is no silicon channel, gate metal or fixed charge, and the layer was put at the interface by hand. The potentials have no explicit long-range electrostatics. PET-MAD's energies favour large dipoles more than r²SCAN's do, so it probably exaggerates differences between layers. The slab's free faces can set its gap. The melt's height is fixed by an assumed volume for each oxide, which the added thickness mostly repeats.", "note": "This is one small glass. Its step scatters from glass to glass by 0.6 to 1.2 V, depending on the layer, so only the mean of many is a prediction. A state's shares are as our DFT code divides it among the atoms, and another division would give other shares.", "caution": "Some of these results are doubtful; see the notes after them.", "zero_of_the_shifts": "The blank only adds HfO₂ to HfO₂, which should shift nothing, yet its vacuum step lies 0.26 ± 0.05 V from that of the stack with no layer, for an unknown cause. So the zero of these shifts is unsure by about that much, and those from the blank were mostly more negative than the measured ones. This layer's mean shift is negative from the blank and positive from the stack with no layer, so the calculation doesn't show which way it moves a threshold.", "threshold_shift_of_all_cells_V": {"mean": -0.133, "standard_error": 0.073, "cells": 127, "mean_from_the_stack_with_no_layer": 0.135}, "r2SCAN": {"vacuum_step_hafnia_less_silica_eV": -0.443, "slab_gap_eV": 2.84, "highest_filled_state_shares": {"O": 0.94, "Si": 0.0, "Hf": 0.05, "Ti": 0.0, "Pm": 0.0}, "lowest_empty_state_shares": {"O": 0.19, "Si": 0.01, "Hf": 0.0, "Ti": 0.79, "Pm": 0.0}, "threshold_shift_V": -1.082, "largest_force_left_eV_per_angstrom": 0.106, "dopants": {"Pm": {"effective_coordination_number": 3.76, "oxygen_bond_angstrom": 2.244, "share_of_its_oxygens_on_Si": 0.25, "share_of_its_oxygens_on_Hf": 0.5}, "Ti": {"effective_coordination_number": 4.18, "oxygen_bond_angstrom": 1.849, "share_of_its_oxygens_on_Si": 0.2, "share_of_its_oxygens_on_Hf": 0.68}}, "Si_O_Si_bridges": 44, "oxygens_on_one_Si": 8, "O_O_bonds": 0}, "structure_from_the_learned_potentials": {"cell_angstrom": [10.5, 10.5, 29.0], "elements": "O Si Si O O O Si O O O O Si O Si Si O Si Si O O O Si Si O O O O O O O O O Si O O O Si Si O O O Si O O O O Si O Si O Si O O O O Si O O Si Si O O Si Si O O Si O Si O O O Hf O O Hf O O Hf O O O Hf Hf Hf O O Hf O O Hf O O Hf O O O Hf O O O O O O Hf Hf O O O O O O O O O O O Hf Hf O O O O O O Hf Hf O O Hf O O Hf Hf Hf O O O O Hf O Hf Hf Hf O O Ti O Pm Ti O Pm O O O Ti O O O O Ti O O O O Ti Ti", "tags": "11011110011110101111101110110111100101000000001100000110011111001001000012212211222112212211122211111112211121121222122111212212221122222111122111111111111111111111111", "positions_angstrom": [[1.601, 2.745, 9.708], [1.588, 7.949, 9.352], [0.545, 3.571, 8.778], [1.688, 3.386, 12.428], [10.412, 4.618, 9.85], [8.74, 1.75, 9.648], [4.918, 2.888, 12.581], [4.433, 6.752, 5.191], [5.133, 9.379, 5.687], [1.621, 1.067, 17.978], [4.859, 5.482, 9.429], [9.892, 6.011, 10.495], [7.87, 5.202, 14.448], [8.955, 9.348, 6.828], [4.992, 10.276, 12.086], [5.259, 4.156, 5.247], [2.234, 9.906, 11.589], [7.377, 9.115, 13.656], [2.269, 9.14, 10.194], [3.92, 3.042, 11.254], [6.124, 3.899, 12.919], [8.358, 6.497, 8.082], [2.36, 3.579, 13.922], [5.188, 1.275, 12.663], [2.201, 1.0, 11.445], [4.256, 7.725, 7.629], [8.667, 6.598, 9.636], [9.314, 5.647, 11.964], [6.817, 6.023, 8.005], [2.153, 4.946, 14.694], [9.642, 9.242, 18.072], [6.183, 9.363, 12.592], [5.951, 0.317, 9.394], [9.848, 2.943, 7.804], [9.446, 10.3, 8.042], [3.547, 9.581, 12.512], [4.066, 5.213, 5.625], [2.351, 2.583, 11.148], [5.896, 3.523, 7.658], [5.955, 1.586, 5.732], [10.474, 4.151, 5.515], [6.244, 3.152, 6.112], [1.408, 8.662, 7.865], [2.59, 8.597, 5.624], [10.284, 9.016, 5.902], [8.441, 7.936, 7.402], [7.576, 2.651, 10.324], [9.865, 10.092, 10.605], [6.064, 0.06, 6.346], [7.864, 3.404, 5.925], [1.165, 8.214, 6.332], [2.559, 4.74, 5.178], [1.379, 4.453, 7.681], [7.362, 10.017, 9.559], [6.216, 1.812, 9.986], [1.242, 4.994, 6.129], [0.971, 6.608, 6.161], [2.553, 6.654, 9.243], [9.984, 9.982, 12.215], [8.859, 0.156, 9.48], [4.889, 10.216, 10.456], [7.222, 4.134, 9.765], [9.262, 3.897, 6.59], [3.867, 6.323, 8.418], [0.434, 7.272, 10.296], [5.434, 0.229, 7.846], [4.122, 8.143, 6.03], [8.739, 9.183, 12.769], [6.134, 4.733, 8.719], [9.126, 5.378, 7.231], [7.634, 10.082, 6.189], [3.843, 5.244, 7.224], [8.989, 10.003, 16.346], [5.346, 7.652, 22.006], [5.345, 10.375, 21.812], [10.44, 2.386, 18.41], [8.846, 7.651, 22.004], [7.098, 5.165, 23.767], [8.585, 6.837, 15.582], [7.091, 6.099, 20.066], [8.848, 10.375, 21.813], [0.095, 2.725, 23.817], [8.846, 3.872, 23.394], [8.918, 5.122, 19.625], [5.618, 9.917, 16.266], [3.595, 5.166, 23.767], [8.844, 2.401, 22.004], [3.422, 7.487, 18.44], [3.595, 7.974, 23.819], [7.096, 2.724, 23.822], [8.79, 10.227, 19.734], [8.784, 3.624, 18.232], [7.124, 6.12, 16.717], [8.847, 9.122, 23.396], [0.096, 7.974, 23.818], [0.097, 10.416, 23.769], [7.138, 8.952, 19.662], [1.817, 4.811, 19.726], [8.987, 6.762, 18.353], [6.554, 3.009, 16.577], [7.124, 0.967, 20.225], [7.303, 7.644, 14.237], [0.128, 3.717, 19.926], [0.095, 5.166, 23.767], [1.847, 3.872, 23.394], [6.846, 7.382, 18.316], [3.472, 3.793, 19.475], [5.103, 8.732, 17.906], [7.096, 10.414, 23.769], [7.41, 8.752, 16.83], [6.011, 0.716, 17.946], [8.848, 5.125, 21.81], [3.642, 0.943, 20.137], [1.847, 10.374, 21.812], [5.347, 5.126, 21.811], [5.347, 2.401, 22.006], [8.725, 1.082, 18.111], [5.347, 3.872, 23.394], [7.096, 6.537, 22.293], [9.734, 8.557, 15.338], [1.575, 6.262, 18.328], [0.073, 1.045, 20.065], [1.847, 2.4, 22.004], [1.248, 3.821, 17.497], [3.596, 2.725, 23.82], [3.596, 1.285, 22.295], [5.116, 4.824, 19.765], [7.097, 7.973, 23.821], [1.845, 5.125, 21.811], [1.846, 9.121, 23.395], [2.962, 6.742, 16.424], [0.132, 8.938, 20.244], [0.095, 6.536, 22.293], [5.347, 9.122, 23.396], [0.095, 1.286, 22.294], [1.846, 7.652, 22.002], [3.596, 10.416, 23.77], [3.633, 8.993, 19.856], [3.945, 3.252, 13.872], [1.97, 10.276, 19.679], [6.471, 3.474, 19.369], [7.095, 1.286, 22.295], [3.596, 6.537, 22.293], [5.364, 10.257, 19.657], [10.062, 0.918, 12.919], [10.467, 6.027, 15.948], [8.345, 4.353, 12.899], [7.295, 10.269, 14.855], [5.819, 4.748, 15.426], [2.343, 1.034, 16.232], [1.723, 2.342, 14.816], [2.514, 8.178, 14.675], [1.727, 10.103, 15.485], [4.55, 8.791, 15.117], [8.119, 2.856, 11.806], [10.394, 2.004, 14.298], [0.98, 9.323, 12.473], [4.075, 0.831, 16.174], [9.882, 1.336, 15.854], [1.747, 8.744, 18.241], [0.164, 7.806, 18.864], [9.653, 3.535, 13.896], [3.444, 6.304, 20.177], [0.059, 6.28, 20.217], [5.11, 6.16, 18.26], [7.126, 2.342, 18.122], [1.496, 5.404, 16.507]]}, "structure_after_r2SCAN": {"cell_angstrom": [10.5, 10.5, 29.0], "elements": "O Si Si O O O Si O O O O Si O Si Si O Si Si O O O Si Si O O O O O O O O O Si O O O Si Si O O O Si O O O O Si O Si O Si O O O O Si O O Si Si O O Si Si O O Si O Si O O O Hf O O Hf O O Hf O O O Hf Hf Hf O O Hf O O Hf O O Hf O O O Hf O O O O O O Hf Hf O O O O O O O O O O O Hf Hf O O O O O O Hf Hf O O Hf O O Hf Hf Hf O O O O Hf O Hf Hf Hf O O Ti O Pm Ti O Pm O O O Ti O O O O Ti O O O O Ti Ti", "tags": "11011110011110101111101110110111100101000000001100000110011111001001000012212211222112212211122211111112211121121222122111212212221122222111122111111111111111111111111", "positions_angstrom": [[1.476, 2.6, 9.669], [1.564, 7.947, 9.336], [0.545, 3.571, 8.778], [1.469, 3.318, 12.381], [10.441, 4.608, 9.862], [8.668, 1.728, 9.689], [4.61, 2.58, 12.564], [4.433, 6.752, 5.191], [5.133, 9.379, 5.687], [1.041, 0.726, 17.965], [4.857, 5.481, 9.423], [9.906, 5.994, 10.499], [7.673, 4.908, 14.367], [8.955, 9.348, 6.828], [4.757, 10.038, 12.022], [5.259, 4.156, 5.247], [1.945, 9.806, 11.643], [7.071, 8.788, 13.563], [2.083, 9.197, 10.183], [3.68, 2.726, 11.213], [5.784, 3.591, 12.84], [8.358, 6.497, 8.082], [2.036, 3.315, 13.925], [4.941, 0.99, 12.702], [1.784, 0.893, 11.587], [4.256, 7.725, 7.629], [8.656, 6.538, 9.646], [9.475, 5.67, 12.023], [6.817, 6.023, 8.005], [1.828, 4.641, 14.755], [8.98, 8.874, 18.039], [5.912, 9.052, 12.465], [5.88, 0.286, 9.42], [9.848, 2.943, 7.804], [9.446, 10.3, 8.042], [3.292, 9.421, 12.452], [4.066, 5.213, 5.625], [2.091, 2.421, 11.16], [5.896, 3.523, 7.658], [5.955, 1.586, 5.732], [10.474, 4.151, 5.515], [6.244, 3.152, 6.112], [1.408, 8.662, 7.865], [2.59, 8.597, 5.624], [10.284, 9.016, 5.902], [8.441, 7.936, 7.402], [7.508, 2.636, 10.384], [9.694, 9.999, 10.641], [6.064, 0.06, 6.346], [7.864, 3.404, 5.925], [1.165, 8.214, 6.332], [2.559, 4.74, 5.178], [1.379, 4.453, 7.681], [7.295, 9.988, 9.524], [6.157, 1.757, 10.092], [1.242, 4.994, 6.129], [0.971, 6.608, 6.161], [2.57, 6.682, 9.258], [9.691, 9.766, 12.243], [8.786, 0.134, 9.472], [4.762, 10.132, 10.388], [7.189, 4.1, 9.769], [9.262, 3.897, 6.59], [3.867, 6.323, 8.418], [0.419, 7.249, 10.253], [5.434, 0.229, 7.846], [4.122, 8.143, 6.03], [8.464, 8.883, 12.7], [6.134, 4.733, 8.719], [9.126, 5.378, 7.231], [7.634, 10.082, 6.189], [3.843, 5.244, 7.224], [8.439, 9.725, 16.315], [4.676, 7.268, 21.942], [4.674, 9.992, 21.748], [9.807, 2.022, 18.312], [8.175, 7.268, 21.94], [6.427, 4.782, 23.703], [8.062, 6.59, 15.657], [6.443, 5.669, 19.943], [8.178, 9.991, 21.749], [-0.575, 2.341, 23.753], [8.175, 3.489, 23.33], [8.29, 4.758, 19.538], [5.094, 9.508, 16.167], [2.924, 4.782, 23.703], [8.173, 2.017, 21.94], [2.778, 7.152, 18.377], [2.924, 7.59, 23.755], [6.425, 2.34, 23.758], [8.126, 9.853, 19.681], [8.098, 3.229, 18.215], [6.421, 5.771, 16.522], [8.177, 8.738, 23.332], [-0.574, 7.59, 23.755], [-0.574, 10.033, 23.706], [6.479, 8.563, 19.556], [1.162, 4.46, 19.669], [8.35, 6.348, 18.166], [6.222, 2.402, 16.246], [6.468, 0.602, 20.16], [6.979, 7.31, 14.117], [-0.52, 3.364, 19.83], [-0.576, 4.783, 23.703], [1.176, 3.488, 23.33], [6.172, 6.977, 18.198], [2.784, 3.432, 19.415], [4.489, 8.356, 17.769], [6.425, 10.031, 23.706], [6.867, 8.353, 16.723], [5.433, 0.305, 17.855], [8.177, 4.742, 21.746], [3.0, 0.586, 20.08], [1.176, 9.991, 21.748], [4.676, 4.742, 21.747], [4.676, 2.017, 21.943], [8.1, 0.692, 18.036], [4.676, 3.489, 23.33], [6.425, 6.153, 22.23], [9.262, 8.289, 15.378], [0.955, 5.909, 18.26], [-0.584, 0.675, 19.987], [1.176, 2.017, 21.94], [0.583, 3.49, 17.376], [2.925, 2.341, 23.756], [2.925, 0.902, 22.231], [4.43, 4.461, 19.68], [6.426, 7.59, 23.757], [1.174, 4.742, 21.747], [1.176, 8.738, 23.331], [2.251, 6.622, 16.37], [-0.59, 8.555, 20.23], [-0.576, 6.152, 22.229], [4.676, 8.738, 23.332], [-0.576, 0.902, 22.23], [1.175, 7.268, 21.939], [2.925, 10.032, 23.706], [3.024, 8.653, 19.754], [3.626, 2.961, 13.868], [1.332, 9.951, 19.636], [5.586, 3.075, 18.979], [6.424, 0.902, 22.232], [2.925, 6.153, 22.229], [4.74, 9.902, 19.576], [9.628, 0.661, 13.034], [9.942, 5.73, 15.81], [8.577, 4.313, 12.946], [6.903, 9.923, 14.773], [5.626, 4.176, 15.121], [1.825, 0.717, 16.247], [1.412, 2.001, 14.73], [1.986, 7.967, 14.641], [1.145, 9.849, 15.415], [4.062, 8.461, 14.95], [8.094, 2.932, 11.846], [10.063, 1.707, 14.421], [0.711, 9.136, 12.505], [3.524, 0.415, 16.173], [9.478, 1.124, 15.988], [1.069, 8.411, 18.258], [-0.491, 7.47, 18.826], [9.725, 3.386, 13.999], [2.776, 5.943, 20.119], [-0.611, 5.926, 20.136], [4.43, 5.831, 18.212], [6.497, 1.933, 17.934], [0.929, 5.116, 16.447]]}, "notes_on_the_results": {"known_limit": "Where our DFT code holds a lanthanide's 4f shell in the core, it uses pslibrary's PAW files with an added f projector. That projector was set by agreement with VASP, so a repeat in VASP isn't wholly independent. "}, "run_times": ["melt and quench of 2 cells with the learned potential PET-MAD, 64 runs (167 atoms): 2,032 to 8,424 s each on 4 vCPUs (AMD EPYC, Intel Xeon).", "r²SCAN relaxation in our DFT code, 128 runs (167 atoms): 123 to 1,285 s each on 16 vCPUs (AMD EPYC, Intel Xeon).", "HSE06 single point in our DFT code, 4 runs (167 atoms): 502 to 1,219 s each on 16 vCPUs (AMD EPYC, Intel Xeon)."]}